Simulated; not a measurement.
{"formula": "Co3In2S2", "space_group": "R-3m", "property": "optical response and colour of a metal", "method": {"name": "r²SCAN", "program": "dft", "known_error": "In our tests on 21 metals, its reflectance near 633 nm missed the measured one by 4 percentage points in the median, but by 19 to 28 in copper, TiN and AuAl₂, and in an earlier test by 38 in VN."}, "notes": ["The spectrum is that of independent particles, without local fields or spin–orbit coupling. The free electrons' damping isn't calculated, but taken as 0.1 eV. The transitions between bands are smeared by 0.1 eV, and their lifetimes, which would smooth peaks and dips, are left out.", "A reflectance is a flat surface's at normal incidence, and the colour is that of its mirror reflection in daylight. They and ε are means over polarisations. The film is free-standing and has that mean ε, and the sunlight is AM1.5G. The sphere is far smaller than the wavelength, and a value for a range is a mean over photon energy.", "These are the figures of the magnetic order that is given, and can change much with that order. The plasma energy and colour can be far off if the moments are false. Its magnetic order, with its orbitals, has less symmetry than the structure, and so adds to any difference between polarisations. Domains, or warmth, would average that part out.", "The remaining notes are on the crystal's structure and ground state.", "r²SCAN can give a metal moments that are too large, or that the real one lacks, and can choose the wrong order.", "r²SCAN puts the magnetic metals Cr, Fe and Co too low in energy beside many of their compounds, so this crystal's energy above the hull may be too high."], "caution": "Some of these results are doubtful; see the notes after them.", "structure": {"cell": {"a": 5.302, "c": 13.696}, "sites": [["Co", "9d", 0.5, 0, 0.5], ["In", "3a", 0, 0, 0], ["In", "3b", 0, 0, 0.5], ["S", "6c", 0, 0, 0.2779]], "relaxed_in": "r²SCAN", "starting_structure": "a measured one from the Crystallography Open Database"}, "values": {"unscreened_plasma_energy_of_free_electrons_eV": null, "polarisation_of_plasmon_and_onset": "none, as they are those of the mean ε", "lowest_plasmon_eV": null, "interband_onset_eV": null, "reflectance_percent": {"450 nm": 41, "550 nm": 44, "633 nm": 48, "650 nm": 48}, "permittivity_at_633_nm": {"ε1": 3.7, "ε2": 17}, "interband_ε2": {"0.5 eV": 21, "0.75 eV": 20, "1 eV": 22, "1.25 eV": 23, "1.5 eV": 22, "2 eV": 17, "3 eV": 11, "5 eV": 7.5}, "colour_CIELAB": {"L*": 73, "a*": 2, "b*": 5, "C*": 5}, "sunlight_absorbed_by_an_opaque_piece_percent": 53, "daylight_through_a_10_nm_film_percent": 32, "width_of_hyperbolic_range_eV": null, "absorption_of_a_small_sphere_in_water_um2_per_um3": {"400 to 700 nm": 14, "700 to 1350 nm": 3.9}, "mean_interband_ε2_from_800_to_2500_nm": 22}, "ground_state": {"method": "r²SCAN", "program": "dft", "energy_above_hull_meV_per_atom": 74, "magnetic_order": "antiferromagnetic"}, "notes_on_the_results": {"notes": ["In this method it is a semimetal, whose few free carriers depend on how the Fermi level is smeared. Their plasma energy comes out about 0.5 eV (0.5 across c and 0.6 along c), which is too rough to count as a value, and the plasmon gets none either.", "Up to 8 eV, the mean ε₂ of the transitions between bands has a local peak of 23 at 1.1 eV. It is already over 1 at 0.3 eV, the lowest energy that is looked at, so no onset is given.", "At 633 nm, by axis, ε is 0.79 + 21i across c and 9.6 + 9.1i along c. Depending on the polarisation, the reflectance runs from 36 to 55%, a contrast of 20 points by the unrounded values.", "The absorption of a small sphere of it in water has no strong, clear peak between 0.5 and 5 eV, but rises to 49 μm² per μm³ by 5 eV. The sphere's plasmon needs ε₁ near −3.5 and a small ε₂.", "From 4.21 eV to 4.80 eV, ε₁ is negative for one polarisation and positive for another, and that is the widest of several such stretches. But to count as hyperbolic it has to be larger in size than ε₂ in both, and no such range is 0.05 eV wide. Within that stretch it comes nearest at 4.28 eV, where ε is −0.16 + 8.3i across c and 4.5 + 12i along c.", "The order of its spins splits polarisations that the structure makes alike, so its contrast between polarisations and any hyperbolic range may owe something to that order, and aren't given as values.", "The remaining notes are on the crystal's structure and ground state.", "In its magnetic order, a distortion strains the crystal by up to 0.6% and shifts atoms by up to 0.03 Å, which is averaged out in the structure that is given.", "The ground state's bands, in r²SCAN, touch or overlap only slightly, and that functional can close a real gap."]}, "run_times": {"this_property": ["r²SCAN single point with independent-particle optics (14 atoms, 512 k-points, 97 empty bands, spin-polarised): 99 min on 16 vCPUs (AMD EPYC)."]}}